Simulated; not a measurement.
{"series": "Loss of F from BiFZ2 as a radical, in the gas", "what_changes": "the ligand Z, which stays", "about": "These values are gathered from the members' own records, and the series may have further members that aren't given here. A pair of members is compared in the methods that have both. The methods disagree on it if two put it in opposite orders, each by more than any stated margin, and it's otherwise too close to tell if one is within that margin. Signs are counted likewise. A percentage is null where the mean size is within the margin. Agreement between methods doesn't show that they're right.", "quantities": [{"quantity": "the reaction's enthalpy at 298 K, in kJ/mol", "methods_and_checks": ["Single points, in Gaussian bases, on PBE0-D3(BJ) structures, with shared vibrational and spin–orbit terms. CCSD(T) is in a triple-zeta basis, with MP2's correction to quadruple zeta. A member may never have been made. The check that follows covers only the members that are marked as within it. On 36 measured main-group bond enthalpies (nearly all to H, halogens or alkyls, and none of them to Ga or In), ωB97M-V is off by a mean of 10 kJ/mol (3.1%), and passes the marks that were set beforehand."], "members": [{"member": "BiMe2F (Z = Me)", "ωB97M-V": 419.7, "PBE0-D3(BJ)": 410.8, "r²SCAN-D4": 423.2, "ωB97M(2)": 420.4, "CCSD(T)": 414.6}, {"member": "BiF3 (Z = F)", "ωB97M-V": 426.8, "PBE0-D3(BJ)": 420.2, "r²SCAN-D4": 435.2, "ωB97M(2)": 430.4, "CCSD(T)": 426.8}, {"member": "BiFCl2 (Z = Cl)", "ωB97M-V": 398.4, "PBE0-D3(BJ)": 391.9, "r²SCAN-D4": 407.5, "ωB97M(2)": 402.4, "CCSD(T)": 397.0}], "agreement": {"margin": 4.0, "all methods": {"on_each_member's_sign": {"agree": 3, "disagree": 0}, "on_each_pair's_order": {"agree": 3, "disagree": 0}}, "PBE0-D3(BJ) against ωB97M-V": {"on_each_member's_sign": {"agree": 3, "disagree": 0}, "on_each_pair's_order": {"agree": 3, "disagree": 0}, "mean_difference": -7.33, "mean_absolute_difference_as_percent_of_the_mean_size": 1.8, "mean_absolute_difference_in_changes_between_members_as_percent_of_their_mean_size": 8.5}, "r²SCAN-D4 against ωB97M-V": {"on_each_member's_sign": {"agree": 3, "disagree": 0}, "on_each_pair's_order": {"agree": 3, "disagree": 0}, "mean_difference": 7.0, "mean_absolute_difference_as_percent_of_the_mean_size": 1.7, "mean_absolute_difference_in_changes_between_members_as_percent_of_their_mean_size": 19.7}, "ωB97M(2) against ωB97M-V": {"on_each_member's_sign": {"agree": 3, "disagree": 0}, "on_each_pair's_order": {"agree": 3, "disagree": 0}, "mean_difference": 2.77, "mean_absolute_difference_as_percent_of_the_mean_size": 0.7, "mean_absolute_difference_in_changes_between_members_as_percent_of_their_mean_size": 11.6}, "CCSD(T) against ωB97M-V": {"on_each_member's_sign": {"agree": 3, "disagree": 0}, "on_each_pair's_order": {"agree": 3, "disagree": 0}, "mean_difference": -2.17, "mean_absolute_difference_as_percent_of_the_mean_size": 0.5, "mean_absolute_difference_in_changes_between_members_as_percent_of_their_mean_size": 18.0}}}, {"quantity": "the length of the bond that breaks, in Å", "methods_and_checks": ["Relaxed in PBE0-D3(BJ), in the DFT code. On 33 measured gas-phase bond lengths, PBE0-D3(BJ) is off by a mean of 0.009 Å (0.5%), and passes the marks that were set beforehand."], "members": [{"member": "BiMe2F (Z = Me)", "PBE0-D3(BJ)": 2.032}, {"member": "BiF3 (Z = F)", "PBE0-D3(BJ)": 1.986}, {"member": "BiFCl2 (Z = Cl)", "PBE0-D3(BJ)": 1.997}]}]}